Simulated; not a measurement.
{"formula": "CaHf2TiN4", "space_group": "Imma", "property": "Bader charges", "method": {"name": "r²SCAN, with Bader's analysis of the density", "program": "our DFT code", "known_error": "In our tests on over 100 crystals, our DFT code's and VASP's mean charges of an element differed by 0.01 e in the median, and by about 0.3 e at most, in perchlorates, where our DFT code's match a calculation with all the electrons."}, "notes": ["Sites are numbered by element in the order of the structure's list, and are given only where an element's atoms differ by 0.05 e or more.", "A Bader charge is not an oxidation state: in a salt it's usually smaller, and in an alloy it also counts how the atoms share the space.", "Our own script averages the atoms' charges, and gives any maximum of the density on a bond between two like atoms of a non-metal or metalloid to those atoms.", "Electrons between the atoms, as in an electride, count as an atom's unless the density has a maximum there.", "The values leave out spin–orbit coupling."], "caution": "The crystal's structure or ground state is in some doubt; see the notes after the results.", "structure": {"cell": {"a": 6.376, "b": 6.469, "c": 9.062}, "sites": [["Ca", "4c", 0.25, 0.25, 0.25], ["Hf", "4a", 0, 0, 0], ["Hf", "4d", 0.25, 0.25, 0.75], ["Ti", "4b", 0, 0, 0.5], ["N", "8h", 0, 0.0187, 0.7499], ["N", "8i", 0.2496, 0.25, 0.5074]], "relaxed_in": "r²SCAN", "starting_structure": "a calculated one from the Alexandria database"}, "values": {"mean_charges_e": {"Ca": 1.37, "Hf": 2.23, "Ti": 1.77, "N": -1.9}, "charges_of_unlike_sites_e": {"Hf1": 2.18, "Hf2": 2.29}, "mean_basin_volumes_Å3": {"Ca": 10.2, "Hf": 10.7, "Ti": 9.3, "N": 13.1}}, "ground_state": {"method": "r²SCAN", "program": "our DFT code", "energy_above_hull_meV_per_atom": 102, "magnetic_order": "antiferromagnetic", "kind_of_order_is_decided_in_this_method": false}, "notes_on_the_results": {"notes": ["The remaining notes are on the crystal's structure and ground state.", "The magnetic order is undecided, since the lowest states are too close to rank with confidence. Only some starts reach its moments, and DFT often gives such a metal moments that the real one lacks, so this one's may not be real."]}, "run_times": {"this_property": ["Our DFT code, r²SCAN single point with Bader charges (32 atoms, 256 k-points, spin-polarised): 2.5 min on 16 vCPUs (Intel Xeon)."]}}